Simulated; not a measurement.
{"material": "Two layers of H-MoTe₂, parallel, under a vertical pressure of 2 GPa", "series": ["Two layers of H-MoTe₂, parallel: the vertical pressure changes"], "method": "Plane-wave PAW DFT in VASP, with static nuclei and a dipole correction, for a free-standing stack. It's relaxed in r²SCAN+rVV10 at 380 eV and 12×12 k-points, and again in each of rev-vdW-DF2, optB86b-vdW and LDA, on that method's own lattice. The lattice is the lone layer's. HSE06-D3(BJ) gives single points on the r²SCAN+rVV10 structures, at 350 eV and 9×9 k-points. Levels are generalised Kohn–Sham ones, on the mesh and the lines of symmetry, or for HSE06 on its mesh and at the main method's edges and valleys. Spin–orbit coupling is left out unless it's named, and starts with spin were tried in r²SCAN+rVV10. Each layer's type of structure is assumed, and it may never have been made in that form. The whole upper layer is shifted along the cell's long diagonal, and at each shift only its mean place in the plane is held. Each stacking keeps its symmetry, which in the hollows is threefold. Barriers and stresses are read from a Fourier series through those energies and slopes. The pressure is a constant force on the outermost atoms, whose work the energies include. Real bilayers switch by moving their walls, so the barrier gives no coercive field. The FFT grids are set by hand, so that compared runs share them, and VASP warns wherever one is under its accurate size.", "definitions": "In the eclipsed stacking the facing anions lie over each other, and the hollow ones are a third and two thirds of the cell's long diagonal from it. A stacking's letters are its planes' sites from the bottom, with capitals for the anions and a space between layers. Two layers are parallel if the sites run the same way from the first plane of each to its second. The binding energy is against the layers alone on the same lattice, per area of one interface, and a spacing is between the facing planes of atoms. The potential's step is the electrostatic potential in the vacuum above less that below, and so is positive where the dipole points up. An electron's vacuum level is that much higher below than above. The polarisation is the dipole per area, which is ε₀ times the step. The moved electrons are those that cross the middle of a gap as the layers are put together.", "known_errors": ["Against measurements, r²SCAN+rVV10's mean absolute error, as a share of their mean, is 16% for the steps of BN's and four dichalcogenides' parallel stacks of 2 to 6 layers (chiefly Wang et al., arXiv:2108.07659, and Cao et al., arXiv:2407.20303; 14 values, mostly too low; 18% in changes between like cases, with 13 of 16 the right way; mark met); 2.8% for a BN bilayer's steps up to 1.7 GPa (arXiv:2609.30491; 5 values, mostly too high; 13% in changes between like cases, with 10 of 10 the right way; mark met); 6% for the splittings at K between the layers of WSe₂ (2 values; 36% in changes between like cases, with 1 of 1 the right way; mark met); 7% for bilayers' shear modes (10 values, mostly too low; 29% in changes between like cases, with 4 of 4 the right way; mark met); 6% for their breathing modes (7 values, mostly too low; 48% in changes between like cases, with 5 of 5 the right way; mark met); 51% for a shear wall's width in WS₂ (Weston et al., arXiv:1911.12664, who don't define it; 1 value, too high; mark missed); 0.3% for hexagonal layers' lattice constants, against their bulk crystals' (11 values, mostly too high; 2.2% in changes between like cases, with 53 of 53 the right way; mark met); 1.6% for the distances between layers' middles, against their bulk crystals' (13 values, mostly too high; 3.4% in changes between like cases, with 67 of 67 the right way; mark met). The marks are our own, and were set beforehand.", "Barriers and binding energies weren't checked against measurements. In an early sample of these bilayers, the bridge's energy differs from the RPA's by 6% (40 cases, and 30% at worst) in r²SCAN+rVV10, and by 77% (40 cases, mostly above, and 124% at worst) in HSE06-D3(BJ). Neither the RPA nor HSE06-D3(BJ) has its own spacings, on which that energy depends steeply.", "The LDA has no long-range dispersion. Its binding energies in an early sample of bilayers differ from r²SCAN+rVV10's by 34% (144 cases, mostly below, and 50% at worst).", "In an early sample, Quantum ESPRESSO differs from VASP by 7% (47 cases, mostly below, and at worst −9.9 against +1.9 mV) in the step, and 11% (56 cases, mostly below, and 18% at worst) in the bridge's energy. Each such percentage is the sum of the differences' sizes over the sum of the values'. A later case can differ by more than the sample's worst.", "A Janus layer's own step differs between the codes through Quantum ESPRESSO's potentials, which were made for PBE. In one MoSSe layer its step is 11% under VASP's with PseudoDojo's and 5% over with SG15's, while harder potentials move VASP's by under 2%.", "Band edges and gaps weren't checked against measurements. These methods' gaps, HSE06's included, are usually under a free layer's quasiparticle gap."], "layers_from_the_bottom": [{"layer": "H-MoTe₂", "structure": "trigonal prismatic (H)", "r²SCAN+rVV10": {"own_lattice_constant_A": 3.536, "strain_percent": 0.0, "size_of_its_own_step_V": 0.0}}], "symmetry": "The two hollow stackings are each other's mirror images, with the same energy and opposite dipoles. So only the first is listed, and the bridge and the eclipsed stacking have no vertical dipole.", "lattice_constant_A": {"r²SCAN+rVV10": 3.536, "rev-vdW-DF2": 3.523, "optB86b-vdW": 3.518, "LDA": 3.465}, "stackings": {"first hollow": {"sites": "AbA BcB", "spacing_A": {"r²SCAN+rVV10": 3.302, "rev-vdW-DF2": 3.195, "optB86b-vdW": 3.199, "LDA": 3.107}, "potential's_step_mV": {"r²SCAN+rVV10": -80.7, "rev-vdW-DF2": -84.9, "optB86b-vdW": -83.5, "LDA": -96.7, "HSE06-D3(BJ)": -82.1}, "upward_force_left_on_the_upper_layer_eV_per_A_per_cell": {"HSE06-D3(BJ)": -0.262}, "electrons_moved_up_1e12_per_cm2": {"r²SCAN+rVV10": [2.64]}, "rise_of_the_mean_potential_at_the_atoms_between_the_layers_mV": {"r²SCAN+rVV10": -76.7, "rev-vdW-DF2": -79.6, "rev-vdW-DF2 with spin–orbit coupling": -80.1, "optB86b-vdW": -78.3, "LDA": -89.5, "HSE06": -78.7}, "shear_mode_of_rigid_layers_per_cm": {"r²SCAN+rVV10": 19.8, "rev-vdW-DF2": 21.7, "optB86b-vdW": 21.6, "LDA": 23.9}, "breathing_mode_of_rigid_layers_per_cm": {"r²SCAN+rVV10": 32.3, "rev-vdW-DF2": 34.0, "optB86b-vdW": 33.8, "LDA": 35.3}, "gap_eV": {"r²SCAN+rVV10": 0.91, "rev-vdW-DF2": 0.778, "rev-vdW-DF2 with spin–orbit coupling": 0.779, "optB86b-vdW": 0.796, "LDA": 0.709, "HSE06": 1.248}, "valence_and_conduction_edges_against_the_vacuum_above_eV": {"r²SCAN+rVV10": [-4.909, -3.999], "rev-vdW-DF2": [-4.877, -4.099], "rev-vdW-DF2 with spin–orbit coupling": [-4.858, -4.079], "optB86b-vdW": [-4.843, -4.047], "LDA": [-4.851, -4.142], "HSE06": [-5.05, -3.802]}, "their_places": {"r²SCAN+rVV10": ["Γ, with 47% and 53% on the layers from the bottom", "K, with 100% and 0% on the layers from the bottom"], "rev-vdW-DF2 with spin–orbit coupling": ["Γ, with 47% and 53% on the layers from the bottom", "0.60 of the way from Γ to K, with 64% and 36% on the layers from the bottom"], "HSE06": ["Γ, with 47% and 53% on the layers from the bottom", "K, with 100% and 0% on the layers from the bottom"]}, "splitting_of_the_top_two_filled_levels_at_K_meV": {"r²SCAN+rVV10": 95.0, "rev-vdW-DF2": 103.0, "rev-vdW-DF2 with spin–orbit coupling": 107.0, "optB86b-vdW": 102.0, "LDA": 123.0, "HSE06": 99.0}}, "bridge": {"sites": "midway between the hollows", "energy_over_the_first_hollow_meV_per_cell": {"r²SCAN+rVV10": 35.78, "LDA": 48.33, "HSE06-D3(BJ)": 63.93}, "spacing_A": {"r²SCAN+rVV10": 3.427, "LDA": 3.266}, "upward_force_left_on_the_upper_layer_eV_per_A_per_cell": {"HSE06-D3(BJ)": -0.234}}, "eclipsed": {"sites": "AbA AbA", "energy_over_the_first_hollow_meV_per_cell": {"r²SCAN+rVV10": 173.34, "LDA": 193.02, "HSE06-D3(BJ)": 287.11}, "spacing_A": {"r²SCAN+rVV10": 3.954, "rev-vdW-DF2": 3.885, "optB86b-vdW": 3.887, "LDA": 3.869}, "upward_force_left_on_the_upper_layer_eV_per_A_per_cell": {"HSE06-D3(BJ)": -0.17}}}, "sliding_between_the_hollows": {"change_in_the_step_from_the_first_to_the_second_mV": {"r²SCAN+rVV10": 161.5, "rev-vdW-DF2": 169.7, "optB86b-vdW": 167.1, "LDA": 193.5, "HSE06-D3(BJ)": 164.1}, "half_the_change_in_polarisation_pC_per_m": {"r²SCAN+rVV10": 0.715, "rev-vdW-DF2": 0.751, "optB86b-vdW": 0.74, "LDA": 0.857, "HSE06-D3(BJ)": 0.727}, "methods_agree_on_that_change's_sign": "yes", "barrier_from_the_lower_hollow_meV_per_cell": {"r²SCAN+rVV10": 35.78, "LDA": 48.33}, "barrier_from_the_lower_hollow_meV_per_A2": {"r²SCAN+rVV10": 3.304, "LDA": 4.649}, "largest_shear_stress_out_of_the_lower_hollow_MPa": {"r²SCAN+rVV10": 813.0, "LDA": 1177.0}}, "lone_wall_between_opposite_domains": {"model": "These are worked out from each method's sliding curve and the layer's stiffness, by the continuum Frenkel–Kontorova model of two flat sheets that share the strain, and not from a cell with a wall in it. A shear wall runs along the slip, and a tensile one across it. The width is the slip over its steepest gradient.", "layer's_C11_and_C12_N_per_m": {"r²SCAN+rVV10": [90.9, 20.8], "rev-vdW-DF2": [88.5, 19.6], "optB86b-vdW": [89.4, 19.7], "LDA": [96.5, 20.2]}, "shear_wall's_energy_eV_per_nm": {"r²SCAN+rVV10": 1.154, "rev-vdW-DF2": 1.24, "optB86b-vdW": 1.241, "LDA": 1.406}, "shear_wall's_width_nm": {"r²SCAN+rVV10": 2.63, "rev-vdW-DF2": 2.39, "optB86b-vdW": 2.41, "LDA": 2.26}, "tensile_wall's_energy_eV_per_nm": {"r²SCAN+rVV10": 1.857, "rev-vdW-DF2": 1.988, "optB86b-vdW": 1.988, "LDA": 2.236}, "tensile_wall's_width_nm": {"r²SCAN+rVV10": 4.23, "rev-vdW-DF2": 3.83, "optB86b-vdW": 3.86, "LDA": 3.6}}, "r²SCAN+rVV10_along_the_long_diagonal": {"shift_from_the_eclipsed_stacking_A": [0.0, 1.021, 2.042, 2.552, 3.062], "energy_meV_per_cell": [173.34, 105.94, 0.0, 20.1, 35.78], "spacing_A": [3.954, 3.681, 3.302, 3.369, 3.427], "potential's_step_mV": [0.0, -15.8, -80.7, -53.4, 0.0]}, "r²SCAN+rVV10_structure_in_the_first_hollow": {"cell_A": [[3.0624, -1.7681, 0.0], [3.0624, 1.7681, 0.0], [0.0, 0.0, 25.0]], "fractional_positions": {"Te": "0.0000 0.0000 0.2908; 0.0000 0.0000 0.4340; 0.3333 0.3333 0.5661; 0.3333 0.3333 0.7092", "Mo": "0.3333 0.3333 0.3623; 0.6667 0.6667 0.6376"}}, "run_times": ["r²SCAN+rVV10 relaxation in VASP, 7 runs (3 to 6 atoms): 48 to 487 s each on 8 vCPUs (AMD EPYC, Intel Xeon).", "r²SCAN+rVV10 relaxation in VASP, 4 runs (6 atoms): 386 to 680 s each on 16 vCPUs (AMD EPYC).", "r²SCAN+rVV10 single point and bands in VASP (6 atoms): 135 s on 16 vCPUs (AMD EPYC).", "r²SCAN+rVV10 single points in VASP (6 atoms): 383 s on 8 vCPUs (Intel Xeon).", "rev-vdW-DF2 relaxation in VASP, 9 runs (3 to 6 atoms): 41 to 379 s each on 8 vCPUs (AMD EPYC, Intel Xeon).", "rev-vdW-DF2 single point and bands in VASP (6 atoms): 86 s on 8 vCPUs (Intel Xeon).", "rev-vdW-DF2 single point and bands with spin–orbit coupling in VASP (6 atoms): 322 s on 16 vCPUs (AMD EPYC).", "rev-vdW-DF2 single points in VASP (6 atoms): 242 s on 8 vCPUs (Intel Xeon).", "optB86b-vdW relaxation in VASP, 9 runs (3 to 6 atoms): 31 to 527 s each on 8 vCPUs (AMD EPYC).", "optB86b-vdW single point and bands in VASP (6 atoms): 105 s on 8 vCPUs (Intel Xeon).", "optB86b-vdW single points in VASP (6 atoms): 175 s on 8 vCPUs (AMD EPYC).", "LDA relaxation in VASP, 9 runs (3 to 6 atoms): 18 to 460 s each on 8 vCPUs (AMD EPYC, Intel Xeon).", "LDA single point and bands in VASP (6 atoms): 104 s on 8 vCPUs (AMD EPYC).", "LDA single points in VASP (6 atoms): 180 s on 8 vCPUs (Intel Xeon).", "HSE06-D3(BJ) single point in VASP, 3 runs (6 atoms): 964 to 1,682 s each on 32 vCPUs (AMD EPYC, Intel Xeon).", "r²SCAN+rVV10 single points with spin in VASP (6 atoms): 343 s on 8 vCPUs (AMD EPYC).", "r²SCAN+rVV10 single points of the layers, together and alone, in VASP (6 atoms): 221 s on 8 vCPUs (AMD EPYC)."]}